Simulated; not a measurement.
{"formula": "Sr2AgSn", "space_group": "Fm-3m", "property": "plasma frequency and Fermi velocity", "method": {"name": "r²SCAN", "program": "The DFT code and BoltzTraP2 26.3.1", "known_error": "In our tests on 28 metals, its plasma frequencies missed the measured ones by 13% in the median and were mostly too high, most of all in the magnets Fe and FeSn, at 1.7 and 2.6 times the measured."}, "notes": ["BoltzTraP2 interpolated the bands from 165 irreducible k-points. The sums over the Fermi surface are at 300 K, without spin–orbit coupling. The plasma frequency is Drude's, unscreened. All electrons are taken to have one mean free path λ, which isn't calculated. Correlations that make electrons heavier are left out."], "values": {"plasma_frequency_eV": 3.59, "rms_fermi_velocity_1e5_m_per_s": 4.59, "resistivity_times_mean_free_path_1e-16_ohm_m2": 21.8}, "structure": {"cell": {"a": 7.944}, "sites": [["Sr", "8c", 0.25, 0.25, 0.25], ["Ag", "4a", 0, 0, 0], ["Sn", "4b", 0.5, 0.5, 0.5]], "relaxed_in": "r²SCAN", "starting_structure": "a calculated one from the Alexandria database"}, "ground_state": {"method": "r²SCAN", "program": "dft", "energy_above_hull_meV_per_atom": 65, "magnetic_order": "none"}, "notes_on_the_results": {"notes": ["On their own k-mesh, these sums have 0.74 states per eV and atom at the Fermi level."]}, "run_times": {"this_property": ["r²SCAN single point with band energies, 5 runs (4 atoms, 7×7×7 k-mesh): from 5 s (bands at 35 k-points) to 14 s (bands at 320 k-points) on 4 vCPUs (AMD EPYC), summing to 46 s.", "BoltzTraP2, band interpolation and Boltzmann transport, 3 runs (4 atoms, 3 bands): from 6 s (165 irreducible k-points) to 8 s (72 irreducible k-points) on 4 vCPUs, summing to 21 s.", "Together these used 4.5 vCPU-minutes."]}}